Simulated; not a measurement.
{"formula": "CaRhO3", "space_group": "Cmcm", "property": "relaxed structure and formation energy", "method": {"name": "r²SCAN", "program": "dft", "known_error": "On oxides and halides in our tests, it missed measured formation enthalpies by 0.07 eV per atom and volumes by 1% on average. Its competing phases and elements may have used any of our builds. Put on one zero, their energies agreed within 0.13 meV per atom in nine of ten, but about one magnetic run in fifty ended in another state."}, "notes": ["A learned potential took the relaxation's first steps, and DFT finished it. No distortion of lower symmetry was looked for, except any that an order of spins or orbitals brings, so the crystal may be unstable against one.", "The hull is built from a list of measured and predicted phases of these elements, in the same method. Most of those were relaxed by a learned potential and then loosely by DFT, which in a few left the potential's cell as it was.", "In our tests the cohesive energies of 22 transition metals missed by 0.4 eV per atom on average, and a compound carries its elements' errors in proportion.", "The states at the Fermi level are averaged over about 0.1 eV.", "A label such as O1 counts that element's sites, in the structure's order.", "The formation energy is relative to fcc Ca, fcc Rh and O₂ molecules.", "Without a U, r²SCAN can turn an insulating oxide or halide with moments into a metal.", "The calculation leaves out spin–orbit coupling, which is strong on Rh, and can change or remove the moments, and with them the order and any gap.", "r²SCAN can give a metal moments that are too large, or that the real one lacks, and can choose the wrong order."], "caution": "Some of these results are doubtful; see the notes after them.", "structure": {"cell": {"a": 3.107, "b": 9.788, "c": 7.288}, "sites": [["Ca", "4c", 0, 0.2504, 0.25], ["Rh", "4a", 0, 0, 0], ["O", "4c", 0, 0.9244, 0.25], ["O", "8f", 0, 0.3732, 0.5522]], "relaxed_in": "r²SCAN", "before_relaxation": {"source": "a calculated one from the Materials Project", "space_group": "Cmcm", "cell": {"a": 3.113, "b": 9.802, "c": 7.298}, "sites": [["Ca", "4c", 0, 0.2502, 0.25], ["Rh", "4a", 0, 0, 0], ["O", "4c", 0, 0.9245, 0.25], ["O", "8f", 0, 0.3734, 0.5522]]}}, "values": {"formation_energy_eV_per_atom": -1.919, "energy_above_hull_meV_per_atom": 0, "cohesive_energy_eV_per_atom": 5.13, "band_gap_eV": 0.0, "states_at_fermi_level_per_eV_per_atom": 0.29, "unenhanced_sommerfeld_coefficient_mJ_per_K2_per_mol_of_atoms": 0.69, "density_g_per_cm3": 5.72, "volume_Å3_per_atom": 11.08, "magnetic_order": "ferromagnetic", "kind_of_order_is_decided_in_this_method": false, "net_moment_μB_per_formula_unit": 1.0, "dimensions_of_bonding": 3, "is_polar": false, "nearest_neighbours_Å": {"Rh–O": 1.97, "Ca–O": 2.3}, "neighbours": {"Ca": "8 O (2 at 2.30, 4 at 2.44 and 2 at 2.51 Å) [1 more O at 3.19 Å]", "Rh": "6 O (2 at 1.97 and 4 at 2.02 Å) [RhO₆ octahedron, angles 80 to 100°]", "O1": "2 Rh at 1.97 Å (136° apart) and 2 Ca at 2.30 Å", "O2": "2 Rh at 2.02 Å (100° apart) and 3 Ca (2 at 2.44 and 1 at 2.51 Å)"}, "shortest_distances_of_other_pairs_Å": {"Ca–Rh": 3.05, "Ca–Ca": 3.11, "Rh–Rh": 3.11}, "lowest_mixture_of_other_formulas": [{"formula": "Ca5Rh3O12", "space_group": "P-62m", "share_of_atoms": 0.667, "formation_energy_eV_per_atom": -2.113, "structure_is_from": "our own calculations"}, {"formula": "CaRh3O6", "space_group": "P2_1/c", "share_of_atoms": 0.333, "formation_energy_eV_per_atom": -1.457, "structure_is_by_analogy": true}], "energy_above_that_mixture_meV_per_atom": -24}, "measured": ["The measured magnetic order is antiferromagnetic, with weak ferromagnetism, at low temperature (quoted by Garcia-Castro et al., arXiv:1407.3205, 2014).", "The measured Néel temperature is 90 K (quoted by Bremholm et al., arXiv:1011.5125, 2010).", "A real order can be non-collinear, or repeat over a longer distance than any of the few arrangements that are calculated."], "notes_on_the_results": {"notes": ["Through its 8 O, Ca shares faces with 2 Ca, edges with 4 Ca and 6 Rh, and corners with 4 Rh. Through its 6 O, Rh shares edges with 6 Ca and 2 Rh, and corners with 4 Ca and 2 Rh (Rh–O–Rh 136°).", "Another structure of this formula, one from the Materials Project in space group P2_1/m, lies 1 meV per atom above the crystal, which counts as a tie, and has nearly the same volume.", "The relaxed crystal is itself among the listed phases, one from the Materials Project, and the Materials Project or the COD lists a sample in its space group.", "The magnetic order is undecided, since the lowest states are too close to rank with confidence.", "It has no gap, as the valence and conduction bands overlap, by at least 0.53 eV."]}, "run_times": {"relaxation_and_ground_state": ["r²SCAN single point, 7 runs: from 6 s (10 atoms, 288 k-points, light settings) to 49 s (20 atoms, 162 k-points, spin-polarised, light settings) on 4 vCPUs, summing to 2.2 min.", "r²SCAN single point, 10 runs (spin-polarised): from 5 s (10 atoms, 288 k-points, light settings) to 30 s (20 atoms, 432 k-points) on 16 vCPUs, summing to 2.0 min.", "r²SCAN relaxation (10 atoms, 400 k-points, spin-polarised, 5 steps): 52 s on 4 vCPUs (Intel Xeon Platinum 8259CL).", "r²SCAN relaxation, 2 runs (spin-polarised): 15 s (20 atoms, 192 k-points, 5 steps) and 22 s (10 atoms, 864 k-points, 4 steps) on 16 vCPUs (AMD EPYC).", "r²SCAN relaxation (20 atoms, 432 k-points, spin-polarised, 4 steps): 4 s on one H100 GPU.", "r²SCAN single point with band energies, 2 runs (10 atoms, 864 k-points, spin-polarised): 4 s (bands at 330 k-points) and 4 s (bands at 1,145 k-points) on one H100 GPU.", "r²SCAN single point with band energies (10 atoms, 864 k-points, bands at 28 k-points, spin-polarised): 1.7 min on 4 vCPUs (AMD EPYC 7R43).", "r²SCAN single point with band energies (10 atoms, 864 k-points, bands at 30 k-points, spin-polarised): 11 s on 16 vCPUs (AMD EPYC).", "Together these used 64 vCPU-minutes and 12 s of an H100."]}}